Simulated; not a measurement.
{"formula": "FeCrF6", "space_group": "R-3", "property": "magnetic ground state among collinear orders", "method": {"name": "r²SCAN+U (U = 2.5 eV on Fe and 1 eV on Cr)", "program": "dft", "known_error": "On oxides and halides with a U in our tests, it told rightly whether a magnet has a net moment or is an antiferromagnet in 158 of 184, missed measured ordered moments by 0.3 μB on average, and gave an order to 10 of 11 that really have none. Its competing phases and elements may have used one too. Put on one zero, their energies agreed within 0.13 meV per atom in nine of ten, but about one magnetic run in fifty ended in another state."}, "notes": ["The moments are spins alone, and a site's is that within a sphere whose radius is about 0.4 of its atom's shortest bond.", "In our tests on five chlorides and bromides, the gap in r²SCAN with a U was up to 1.5 eV too narrow. We have tested no fluoride, whose gap may be several eV too narrow."], "caution": "Some of these results are doubtful; see the notes after them.", "values": {"magnetic_order": "ferrimagnetic", "kind_of_order_is_decided_in_this_method": true, "net_moment_μB_per_formula_unit": 2.0, "magnetisation_T": 0.24, "site_moments_μB": {"Fe": 4.1, "Cr": -2.36, "F": 0.07}, "list_of_orders": [{"order": "the ground state's order (spins opposed in all of the Cr–Fe pairs at 3.66 Å, none of the Fe–Fe pairs at 5.04 Å and none of the Cr–Cr pairs at 5.04 Å)", "energy_meV_per_magnetic_atom": -32}, {"order": "spins opposed in 2/3 of the Cr–Fe pairs at 3.66 Å, 2/3 of the Fe–Fe pairs at 5.04 Å and 2/3 of the Cr–Cr pairs at 5.04 Å", "energy_meV_per_magnetic_atom": -21}, {"order": "spins opposed in half of the Cr–Fe pairs at 3.66 Å, none of the Fe–Fe pairs at 5.04 Å and none of the Cr–Cr pairs at 5.04 Å", "energy_meV_per_magnetic_atom": -17.2}, {"order": "parallel spins", "energy_meV_per_magnetic_atom": 0}]}, "structure": {"cell": {"a": 5, "c": 13.369}, "sites": [["Fe", "3a", 0, 0, 0], ["Cr", "3b", 0, 0, 0.5], ["F", "18f", 0.0035, 0.3796, 0.2494]], "relaxed_in": "r²SCAN+U (U = 2.5 eV on Fe and 1 eV on Cr)", "starting_structure": "a calculated one from the Alexandria database"}, "ground_state": {"method": "r²SCAN+U", "program": "dft", "energy_above_hull_meV_per_atom": 3}, "notes_on_the_results": {"notes": ["By their coarse meshes of k-points, the list's energies can be several meV off.", "Spins are opposed in all of the Cr–Fe pairs at 3.65 Å and in none of the Cr–Cr pairs at 5.00 Å. The pairs that F bridges at over 140° are Cr–F–Fe at 3.65 Å (143°), all opposed.", "This is the lowest state found from nine collinear starts. The list's distances and energies, per Fe or Cr atom, are from rougher runs with fewer k-points, on the structure relaxed from parallel spins. With the two compared states relaxed and with the full k-points, this state lies 34 meV per Fe or Cr atom below parallel spins. The list leaves out further states, from −17.1 up."]}}